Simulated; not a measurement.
{"formula": "Ca(OH)Cl", "space_group": "P6_3mc", "property": "point defect", "of": {"defect": "Ca vacancy"}, "method": {"name": "r²SCAN supercell at one k-point, searched from several starting structures in PBEsol, corrected for its size, and set against HSE06's band edges", "program": "VASP 6.6.1, with our DFT code for the band edges and the permittivity, and pydefect 0.10.1 for the correction"}, "notes": ["Charges from +4 to −2 were calculated, in a supercell of 56 atoms whose images lie 10.2 Å apart. There, at one mean-value k-point, away from Γ, VASP relaxed 46 defect structures with PBEsol, and then, with r²SCAN, the best at each charge that the defect held. A relaxation stops, often at its first step in the second functional, once it is predicted to gain under 4 meV more in the first or 8 meV in the second, and that gain is counted. One that runs out of steps may have up to 50 meV left. The size correction (after Kumagai and Oba) uses a static permittivity of 6.2 to 7.0 by axis.", "The remaining notes are on the crystal's structure and ground state.", "The gap in r²SCAN is typically 20 to 30% too narrow, by our tests."], "caution": "Some of these results are doubtful; see the notes after them.", "values": {"stable_charges": null, "transition_levels": null, "formation_energy_with_fermi_level_at_valence_band_top_eV": null, "formation_energy_with_fermi_level_in_mid_gap_eV": null}, "structure": {"cell": {"a": 3.866, "c": 9.81}, "sites": [["Ca", "2b", "1/3", "2/3", 0], ["O", "2a", 0, 0, 0.0667], ["H", "2a", 0, 0, 0.1652], ["Cl", "2b", "1/3", "2/3", 0.3164]], "relaxed_in": "r²SCAN", "starting_structure": "a calculated one from the Materials Project"}, "ground_state": {"method": "r²SCAN", "program": "our DFT code", "energy_above_hull_meV_per_atom": 0, "magnetic_order": "none"}, "notes_on_the_results": {"notes": ["The band edges are HSE06's, by our DFT code, 6.9 eV apart. Aligned by the mean electrostatic potential, HSE06's valence-band top lies 0.62 eV below r²SCAN's, and its conduction-band bottom 0.17 eV above r²SCAN's, whose gap is 6.11 eV with the supercell's settings. Unless it is said below, a deep level stays put while those edges move, so its depth changes by that edge's shift.", "The defect's levels aren't settled, since at a charge of +4 and −1 a run didn't finish or didn't settle.", "The study goes on without counting those runs of the defect, so none of the numbers below is settled. As the Fermi level rises through the gap, the defect's charge goes from +2 to 0, then −1, then −2. (+2/0) isn't settled: at a charge of +1, no state was found that holds its electron, but with a calculated band mass of 0.42 free-electron masses that would be bound too tightly for a hydrogen-like model. Whatever that state's energy, the charges +2 and 0 cross 1.11 eV above the valence-band top and 5.78 eV below the conduction-band bottom. The charge of 0 may not be stable at all, since the state at a charge of +1 may lie lower. (0/−1) isn't settled: it comes out 1.21 eV above the valence-band top and 5.68 eV below the conduction-band bottom, but would move towards the trapped hole's level by as much as that one is too deep. The crossing (0/−2) doesn't depend on that, and lies 2.17 eV above the valence-band top. (−1/−2) lies 3.13 eV above the valence-band top and 3.76 eV below the conduction-band bottom: its hole traps itself on a single O (one with 2 Ca and 1 H neighbours). That comes from the closed shell's own orbital, counted from the band edge, which avoids the self-interaction that spreads such a carrier. This level moves with that edge, so HSE06's shift is no part of its depth.", "At a charge of −2, its 3 nearest O (at first 2.33 Å away) move about 0.3 Å outwards, and its 3 nearest H (at first 2.76 Å away) move about 0.25 Å inwards. At a charge of 0, one Cl atom nearby moves 2.4 Å, into the empty site, and then has 2 O at 1.98 Å and 2 H at 2.27 Å. At a charge of +2, one H atom nearby moves 3.3 Å, into the empty site, and then has 1 O at 0.98 Å, and 4 atoms have between them formed 2 Cl–O bonds of 1.67 to 1.87 Å. At a charge of −1 the defect has the trapped hole. 90% of its orbital is on one O. The O's bond to H, of 0.96 Å, lengthens by 0.01 Å, and its 2 bonds to Ca, of 2.20 Å, lengthen by between 0.31 and 0.36 Å. The O moves 0.27 Å relative to those neighbours.", "Formation energy, not settled: 1.33 eV with the Fermi level in mid-gap (1.66 eV at the valence-band top and −5.56 eV at the conduction-band bottom), under the conditions of growth that favour the defect most, with a chemical potential, counted from the element at 0 K, of −6.08 eV for Ca, in equilibrium with Cl₂ gas at 1000 K and 1 bar, O₂ gas at 1000 K and 1 bar and solid CaCl₂·6H₂O from the Materials Project. Under the conditions that favour it least, it costs 2.28 eV more. Where the energy is below zero, the defect would form until it had moved the Fermi level.", "At a charge of −1 the defect can capture an electron from the conduction-band bottom, which frees 3.76 eV. Its luminescence isn't settled, since its levels aren't, so these numbers are only for information. The atoms then move, by 3.4 amu^½ Å in mass-weighted distance, and give 1.36 eV to phonons, so the emission peaks at 2.40 eV. Of that relaxation, 0.39 eV is the correction for the cell's size, mostly for the ions' polarisation beyond it. The motion and its forces are only those within the cell. By the forces that set off that motion, the phonons' mean energy is 52 meV, and so the Huang–Rhys factor is 26. That makes the band 0.63 eV wide at half its height in the cold, and 0.72 eV at 300 K. The two states' parabolas cross 1.1 eV up, which is the classical barrier to capture without light. Any error in HSE06's gap passes into these energies.", "At a charge of +4 and +2 at least one starting structure didn't settle, or rearranged the whole cell, and is left out. At a charge of 0 or above, the vacancy's holes can bond the anions around it in many ways. So further starting structures brought those anions together, or moved one towards the empty site. The most promising new structures, if any, were also relaxed in r²SCAN, and count where it finds them clearly lower. A still lower one isn't ruled out.", "These further numbers aren't settled. A state at a charge of +1 isn't counted, since this method can't put a further, loosely held hole on the same footing as the trapped first one. If it is counted, then by r²SCAN's own states, at +4, +3, +2, +1, 0 and −2, without the trapped one, the metastable (+2/+1) lies 1.24 eV above the valence-band top.", "At a charge of 0 it has in effect become Cl on Ca's site beside a vacancy of Cl. No barrier to that change was calculated, so a plain vacancy may persist, with other levels. Only the nearest neighbours are listed, so longer bonds may be left out."], "on_the_method": {"known_error": "This sort of defect wasn't checked systematically, but donors' levels deeper than 0.1 eV were 0.4 eV from measured ones on average, and anion vacancies' 0.6 eV; formation energies were 0.5 eV off for Schottky and Frenkel pairs, nearly all in halides, and a like calculation of neutral oxygen vacancies was 0.8 eV off."}}, "run_times": {"this_property": ["Our DFT code, r²SCAN single point (8 atoms, 108 k-points): 7 s on 4 vCPUs (Intel Xeon).", "Our DFT code, HSE06 single point with band energies (8 atoms, 50 k-points, bands at 1 k-point): 7 s on 16 vCPUs (AMD EPYC).", "Our DFT code, r²SCAN single point with band energies (8 atoms, 192 k-points, bands at 4 k-points): 8 s on 4 vCPUs (Intel Xeon).", "Our DFT code, r²SCAN DFPT Γ-point phonons, permittivity and Born charges with their ground state (8 atoms, 108 k-points, further k-points of its own for the field's response): 23 s on 4 vCPUs (AMD EPYC).", "pydefect, finite-size charge corrections, 66 runs: 1 to 6 s each on 4 vCPUs, summing to 2.3 min.", "Its runs, timed or not, include those on the perfect crystal, and any on an element, but not those behind its hull of competing phases."]}}